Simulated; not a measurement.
{"formula": "Y4MgPdZn2", "space_group": "R-3m", "property": "Bader charges", "method": {"name": "r²SCAN, with Bader's analysis of the density", "program": "our DFT code", "known_error": "In our tests on over 100 crystals, our DFT code's and VASP's mean charges of an element differed by 0.01 e in the median, and by about 0.3 e at most, in perchlorates, where our DFT code's match a calculation with all the electrons."}, "notes": ["Sites are numbered by element in the order of the structure's list, and are given only where an element's atoms differ by 0.05 e or more.", "A Bader charge is not an oxidation state: in a salt it's usually smaller, and in an alloy it also counts how the atoms share the space.", "Our own script averages the atoms' charges, and gives any maximum of the density on a bond between two like atoms of a non-metal or metalloid to those atoms.", "Electrons between the atoms, as in an electride, count as an atom's unless the density has a maximum there."], "values": {"mean_charges_e": {"Y": 1.42, "Mg": 0.53, "Pd": -2.15, "Zn": -2.04}, "charges_of_unlike_sites_e": {"Y1": 1.47, "Y2": 1.38}, "mean_basin_volumes_Å3": {"Y": 18.2, "Mg": 15.2, "Pd": 32.2, "Zn": 33.2}}, "structure": {"cell": {"a": 5.093, "c": 24.924}, "sites": [["Y", "6c", 0, 0, 0.1306], ["Y", "6c", 0, 0, 0.3832], ["Mg", "3a", 0, 0, 0], ["Pd", "3b", 0, 0, 0.5], ["Zn", "6c", 0, 0, 0.2604]], "relaxed_in": "r²SCAN", "starting_structure": "a calculated one from the Alexandria database"}, "ground_state": {"method": "r²SCAN", "program": "our DFT code", "energy_above_hull_meV_per_atom": 16, "magnetic_order": "none"}, "run_times": {"this_property": ["Our DFT code, r²SCAN single point with Bader charges (8 atoms, 500 k-points): 18 s on 4 vCPUs (AMD EPYC)."]}}